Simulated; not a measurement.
{"formula": "Hg3CdS4", "space_group": "Pmn2_1", "property": "point defect", "of": {"defect": "interstitial Hg"}, "method": {"name": "r²SCAN+rVV10 supercell at one k-point, searched from several starting structures in PBEsol, corrected for its size, and set against HSE06's band edges", "program": "VASP 6.6.1, with our DFT code for the band edges and the permittivity, and pydefect 0.10.1 for the correction"}, "notes": ["Charges from +2 to 0 were calculated, in a supercell of 48 atoms whose images lie 9.9 Å apart. There, at one mean-value k-point, away from Γ, VASP relaxed eight defect structures with PBEsol, and then, with r²SCAN+rVV10, the best at each charge that the defect held. A relaxation stops, often at its first step in the second functional, once it is predicted to gain under 4 meV more in the first or 8 meV in the second, and that gain is counted. One that runs out of steps may have up to 50 meV left. The size correction (after Kumagai and Oba) uses a static permittivity of 15.6 to 16.8 by axis, from our DFT code's perturbation theory with r²SCAN. That functional gives this crystal a direct gap of only 0.31 eV, so the permittivity is a rough one, from a coarse k-mesh that avoids the points of high symmetry."], "caution": "Some of these results are doubtful; see the notes after them.", "values": {"host_band_gap_eV": 0.89, "stable_charges": [2, 1, 0], "further_charges_may_be_stable": true, "transition_levels": [{"charges": "+2/+1", "above_valence_band_eV": 0.87, "below_conduction_band_eV": 0.02, "kind": "shallow donor"}, {"charges": "+1/0", "above_valence_band_eV": 0.89, "below_conduction_band_eV": 0.0, "kind": "shallow donor"}], "formation_energy_with_fermi_level_at_valence_band_top_eV": {"+2": -0.16, "+1": 0.71, "0": 1.59}, "formation_energy_with_fermi_level_in_mid_gap_eV": 0.73, "growth_for_these_energies": {"favours_the_defect": "most", "chemical_potentials_from_elements_at_0_K_eV": {"Hg": 0.0}, "in_equilibrium_with": ["the phases into which the crystal would decompose, in its place", "elemental Hg"]}, "opposite_growth": {"chemical_potentials_from_elements_at_0_K_eV": {"Hg": -0.48}, "in_equilibrium_with": ["the phases into which the crystal would decompose, in its place", "elemental S", "solid HgS from the Materials Project"], "adds_to_formation_energy_eV": 0.48}}, "structure": {"cell": {"a": 8.323, "b": 7.209, "c": 6.791}, "sites": [["Hg", "2a", 0, 0.1672, 0], ["Hg", "4b", 0.2497, 0.3333, 0.4999], ["Cd", "2a", 0, 0.8327, 0.4997], ["S", "2a", 0, 0.1641, 0.6231], ["S", "2a", 0, 0.8332, 0.1262], ["S", "4b", 0.2486, 0.6673, 0.6229]], "relaxed_in": "r²SCAN+rVV10", "starting_structure": "a calculated one from the Alexandria database"}, "ground_state": {"method": "r²SCAN+rVV10", "program": "our DFT code", "energy_above_hull_meV_per_atom": 36, "magnetic_order": "none"}, "notes_on_the_results": {"notes": ["Aligned by the mean electrostatic potential, HSE06's valence-band top lies 0.34 eV below r²SCAN+rVV10's, and its conduction-band bottom 0.29 eV above r²SCAN+rVV10's, whose gap is 0.26 eV with the supercell's settings. These values leave out spin–orbit coupling, which narrows the ground state's gap by 0.04 eV. Unless it is said below, a deep level stays put while those edges move, so its depth changes by that edge's shift.", "The level (+2/+1) is shallow: no deeper state of its electron was found by a search that began in PBEsol, and a hydrogen-like model with a calculated band mass of 0.076 free-electron masses binds it by roughly 0.016 eV. The level (+1/0) is shallow: no deeper state of its electron was found by a search that began in PBEsol, and a hydrogen-like model with a calculated band mass of 0.076 free-electron masses binds it by under 0.01 eV.", "At a charge of +2, it has 3 S at 2.56 to 2.63 Å, 1 Hg at 3.09 Å and 1 Cd at 3.09 Å.", "These energies put the crystal 36 meV per atom above its competing phases of other formulas, so it is taken as level with them, which narrows the chemical potentials' range or fixes them.", "No run was made at a negative charge, since the search stops where PBEsol shows no level of the defect's own for more electrons, so such a state isn't ruled out.", "With the Fermi level less than 0.08 eV above the valence-band top its energy is below zero, so it would form until it had pushed the Fermi level back.", "Only its likeliest places were calculated, so a lower one may have been missed. With so narrow a gap in r²SCAN the bands are far from parabolic, so the band mass is rough, and so is a shallow level's depth. Only the nearest neighbours are listed, so longer bonds may be left out.", "Another form of this crystal is 1 meV per atom lower, so this one may be unstable to a distortion that this supercell can't hold.", "The remaining notes are on the crystal's structure and ground state.", "In r²SCAN+rVV10, a gap as narrow as this crystal's is often half the real one, or less."], "on_the_method": {"known_error": "This sort of defect wasn't checked systematically, but donors' levels deeper than 0.1 eV were 0.4 eV from measured ones on average, and anion vacancies' 0.6 eV; formation energies were 0.5 eV off for Schottky and Frenkel pairs, nearly all in halides, and a like calculation of neutral oxygen vacancies was 0.8 eV off."}}, "run_times": {"this_property": ["Our DFT code, r²SCAN single point, 2 runs (16 atoms): 17 s (24 k-points) and 50 s (96 k-points) on 4 vCPUs (AMD EPYC).", "Our DFT code, r²SCAN single point with band energies (16 atoms, 72 k-points, bands at 93 k-points): 28 s on 16 vCPUs (AMD EPYC).", "Our DFT code, r²SCAN single point with band energies (16 atoms, 72 k-points, bands at 4 k-points): 35 s on 4 vCPUs (AMD EPYC).", "Our DFT code, HSE06 single point (16 atoms, 54 k-points): 2.0 min on 32 vCPUs (AMD EPYC).", "Our DFT code, r²SCAN single point with band energies (16 atoms, 54 k-points, bands at 4 k-points): 30 s on 4 vCPUs (AMD EPYC).", "Our DFT code, r²SCAN DFPT permittivity and Born charges with their ground state (16 atoms, 24 k-points): 4.3 min on 16 vCPUs (AMD EPYC).", "Our DFT code, r²SCAN DFPT Γ-point phonons with their ground state (16 atoms, 24 k-points): 37 min on 16 vCPUs (AMD EPYC).", "pydefect, finite-size charge corrections, 8 runs: 2 to 3 s each on 4 vCPUs (AMD EPYC), summing to 17 s.", "Its runs, timed or not, include those on the perfect crystal, and any on an element, but not those behind its hull of competing phases."]}}